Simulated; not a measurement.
{"material": "amorphous Pr₀.₆Ti₀.₄O₁.₀₃N₀.₄₄ on GaN", "family": "amorphous insulators on GaN and silicon carbide", "design": {"channel": "GaN", "host": "Pr", "guest": "Ti", "share": 0.4, "nitrogen": 0.3}, "what": "one periodic stack of amorphous Pr₀.₆Ti₀.₄O₁.₀₃N₀.₄₄ and GaN(0001), with two interfaces", "formula": "Ga120Pr25Ti17H18N141O49", "method": "Quenched from the melt with the learned potential PET-MAD, and partly relaxed in r²SCAN (our DFT code) with the channel's inner planes held. The barriers use this stack's line-up, HSE06 edges for the channel, and dielectric-dependent PBE0 edges for the vibrating glass. The channel is two mirrored halves, whose backs are capped with hydrogen and face each other across a gap.", "check_against_measurements": {"summary": "Barriers for holes were compared with 18 photoemission values from three groups, mostly of simple oxides on GaN. A change of insulator within one group's values was 0.63 eV off, against 1.03 eV for predicting no change, but among the metal oxides alone it was hardly better than predicting no change. Barriers for electrons failed the same check (1.6 eV off, no better than no change), and oxynitrides, the interface's own dipole and the other properties are unchecked.", "properties": {"barrier for holes": {"bar": "missed, with an error in a change of 0.63 eV, where 0.5 was allowed and predicting no change gives 1.03", "least_change_taken_as_resolved": "0.65 eV"}}, "failed": {"barrier for electrons": "an error in a change of 1.63 eV, against a bar of 0.50 and 1.60 for predicting no change"}}, "known_limit": "Against 12 measured cases on GaN and SiC, ten of this method's conduction edges were within about 0.8 eV, as often high as low. MgO's was about 3 eV too low, and that of an oxide of Al and Ti 1.5 eV too high. So a change in the barrier for electrons between insulators was no better than predicting none. Where our DFT code holds a lanthanide's 4f shell in the core, it uses pslibrary's PAW files with an added f projector. That projector was set by agreement with VASP, so a repeat in VASP isn't wholly independent.", "caveats": ["The learned potential treated Pr as La. DFT has Pr with its 4f shell in the core, so the edges leave out any 4f levels.", "By our own rule, a cell is partly crystallised if its cations' strongest Bragg peak is over half a perfect crystal's. Glassy ones have 0.15 to 0.4 of it, and some lie between.", "The hybrid's gaps of these glasses can miss those of real films by about 2 eV either way. Silica's is 9.9 eV against a measured 8.9 (Afanas'ev and Stesmans, 2000), and MgO's barriers on GaN are 2.3 eV for holes and 0.1 for electrons, against a measured 1.2 and 2.8 (Supardan and colleagues, 2019)."], "quench_ps": 13.8, "partly_crystallised": false, "strongest_bragg_peak_of_the_cations": 0.273, "barriers_ev": {"electrons": 1.07, "holes": -0.339}, "r2scan_gap_at_one_k_point_ev": 1.586, "largest_force_left_ev_angstrom": 0.129, "structure_from_learned_potential": {"lattice_angstrom": [[9.567, 5.524, 0.0], [-9.567, 5.524, 0.0], [0.0, 0.0, 46.541]], "sites_fractional": [["Ga", 0.0031, 0.5017, 0.593], ["Ga", 0.1399, 0.8204, 0.6025], ["Ga", 0.007, 0.014, 0.5971], ["Ga", 0.1722, 0.3402, 0.605], ["Ga", 0.334, 0.6819, 0.6025], ["Ga", 0.3315, 0.1647, 0.6035], ["Ga", 0.5049, 0.5051, 0.6057], ["Ga", 0.6825, 0.8323, 0.6057], ["Ga", 0.5058, 0.0003, 0.6063], ["Ga", 0.6687, 0.3352, 0.6003], ["Ga", 0.852, 0.6785, 0.6034], ["Ga", 0.8327, 0.1677, 0.6049], ["N", 0.1655, 0.671, 0.5866], ["N", 0.3269, 0.9905, 0.5929], ["N", 0.1776, 0.181, 0.5879], ["N", 0.3379, 0.511, 0.5913], ["N", 0.5123, 0.8379, 0.591], ["N", 0.4985, 0.3333, 0.5897], ["N", 0.6744, 0.6637, 0.5901], ["N", 0.8341, 0.0064, 0.5886], ["N", 0.6659, 0.1662, 0.5895], ["N", 0.8362, 0.5041, 0.5882], ["N", 0.9982, 0.8447, 0.5844], ["N", 0.0015, 0.3327, 0.5895], ["Ga", 0.169, 0.6694, 0.545], ["Ga", 0.3328, 0.9986, 0.5484], ["Ga", 0.1693, 0.1693, 0.5463], ["Ga", 0.3345, 0.5015, 0.5483], ["Ga", 0.5031, 0.8348, 0.5482], ["Ga", 0.4988, 0.3338, 0.5474], ["Ga", 0.6674, 0.6664, 0.5479], ["Ga", 0.8318, 0.9998, 0.5469], ["Ga", 0.6663, 0.1654, 0.5474], ["Ga", 0.8315, 0.5011, 0.5456], ["Ga", 0.9995, 0.8339, 0.5445], ["Ga", 0.0001, 0.3299, 0.5464], ["N", 0.0, 0.5, 0.5333], ["N", 0.1667, 0.8333, 0.5333], ["N", 0.0, 0.0, 0.5333], ["N", 0.1667, 0.3333, 0.5333], ["N", 0.3333, 0.6667, 0.5333], ["N", 0.3333, 0.1667, 0.5333], ["N", 0.5, 0.5, 0.5333], ["N", 0.6667, 0.8333, 0.5333], ["N", 0.5, 0.0, 0.5333], ["N", 0.6667, 0.3333, 0.5333], ["N", 0.8333, 0.6667, 0.5333], ["N", 0.8333, 0.1667, 0.5333], ["Ga", 0.0, 0.5, 0.4912], ["Ga", 0.1667, 0.8333, 0.4912], ["Ga", 0.0, 0.0, 0.4912], ["Ga", 0.1667, 0.3333, 0.4912], ["Ga", 0.3333, 0.6667, 0.4912], ["Ga", 0.3333, 0.1667, 0.4912], ["Ga", 0.5, 0.5, 0.4912], ["Ga", 0.6667, 0.8333, 0.4912], ["Ga", 0.5, 0.0, 0.4912], ["Ga", 0.6667, 0.3333, 0.4912], ["Ga", 0.8333, 0.6667, 0.4912], ["Ga", 0.8333, 0.1667, 0.4912], ["N", 0.1667, 0.6667, 0.4775], ["N", 0.3333, 1.0, 0.4775], ["N", 0.1667, 0.1667, 0.4775], ["N", 0.3333, 0.5, 0.4775], ["N", 0.5, 0.8333, 0.4775], ["N", 0.5, 0.3333, 0.4775], ["N", 0.6667, 0.6667, 0.4775], ["N", 0.8333, 1.0, 0.4775], ["N", 0.6667, 0.1667, 0.4775], ["N", 0.8333, 0.5, 0.4775], ["N", 0.0, 0.8333, 0.4775], ["N", 1.0, 0.3333, 0.4775], ["Ga", 0.1667, 0.6667, 0.4354], ["Ga", 0.3333, 1.0, 0.4354], ["Ga", 0.1667, 0.1667, 0.4354], ["Ga", 0.3333, 0.5, 0.4354], ["Ga", 0.5, 0.8333, 0.4354], ["Ga", 0.5, 0.3333, 0.4354], ["Ga", 0.6667, 0.6667, 0.4354], ["Ga", 0.8333, 1.0, 0.4354], ["Ga", 0.6667, 0.1667, 0.4354], ["Ga", 0.8333, 0.5, 0.4354], ["Ga", 0.0, 0.8333, 0.4354], ["Ga", 1.0, 0.3333, 0.4354], ["N", 0.0, 0.5, 0.4217], ["N", 0.1667, 0.8333, 0.4217], ["N", 0.0, 0.0, 0.4217], ["N", 0.1667, 0.3333, 0.4217], ["N", 0.3333, 0.6667, 0.4217], ["N", 0.3333, 0.1667, 0.4217], ["N", 0.5, 0.5, 0.4217], ["N", 0.6667, 0.8333, 0.4217], ["N", 0.5, 0.0, 0.4217], ["N", 0.6667, 0.3333, 0.4217], ["N", 0.8333, 0.6667, 0.4217], ["N", 0.8333, 0.1667, 0.4217], ["Ga", 0.0, 0.5, 0.3796], ["Ga", 0.1667, 0.8333, 0.3796], ["Ga", 0.0, 0.0, 0.3796], ["Ga", 0.1667, 0.3333, 0.3796], ["Ga", 0.3333, 0.6667, 0.3796], ["Ga", 0.3333, 0.1667, 0.3796], ["Ga", 0.5, 0.5, 0.3796], ["Ga", 0.6667, 0.8333, 0.3796], ["Ga", 0.5, 0.0, 0.3796], ["Ga", 0.6667, 0.3333, 0.3796], ["Ga", 0.8333, 0.6667, 0.3796], ["Ga", 0.8333, 0.1667, 0.3796], ["N", 0.1667, 0.6667, 0.3659], ["N", 0.3333, 1.0, 0.3659], ["N", 0.1667, 0.1667, 0.3659], ["N", 0.3333, 0.5, 0.3659], ["N", 0.5, 0.8333, 0.3659], ["N", 0.5, 0.3333, 0.3659], ["N", 0.6667, 0.6667, 0.3659], ["N", 0.8333, 1.0, 0.3659], ["N", 0.6667, 0.1667, 0.3659], ["N", 0.8333, 0.5, 0.3659], ["N", 0.0, 0.8333, 0.3659], ["N", 1.0, 0.3333, 0.3659], ["H", 0.3333, 1.0, 0.344], ["H", 0.1667, 0.1667, 0.344], ["H", 0.3333, 0.5, 0.344], ["H", 0.5, 0.8333, 0.344], ["H", 0.6667, 0.6667, 0.344], ["H", 0.6667, 0.1667, 0.344], ["H", 0.8333, 0.5, 0.344], ["H", 0.0, 0.8333, 0.344], ["H", 1.0, 0.3333, 0.344], ["Ga", 0.9987, 0.4931, 0.9989], ["Ga", 0.1613, 0.8256, 0.9959], ["Ga", 0.9944, 0.9924, 0.0013], ["Ga", 0.1654, 0.3283, 0.9984], ["Ga", 0.3273, 0.6609, 0.9997], ["Ga", 0.3446, 0.1663, 0.0008], ["Ga", 0.501, 0.4962, 0.0011], ["Ga", 0.6675, 0.8271, 0.9988], ["Ga", 0.4985, 0.998, 0.0101], ["Ga", 0.6727, 0.3322, 0.0011], ["Ga", 0.8358, 0.6625, 0.0006], ["Ga", 0.824, 0.1524, 0.9968], ["N", 0.1631, 0.6625, 0.013], ["N", 0.3268, 0.9907, 0.0139], ["N", 0.1689, 0.1609, 0.0121], ["N", 0.3318, 0.4969, 0.0131], ["N", 0.4986, 0.8281, 0.0129], ["N", 0.5058, 0.3326, 0.0148], ["N", 0.6682, 0.664, 0.0142], ["N", 0.8297, 0.9942, 0.014], ["N", 0.6673, 0.1623, 0.0154], ["N", 0.8385, 0.4996, 0.0145], ["N", 0.0019, 0.8304, 0.0134], ["N", 0.9946, 0.323, 0.0119], ["Ga", 0.1655, 0.6663, 0.0552], ["Ga", 0.3292, 0.9983, 0.0568], ["Ga", 0.1667, 0.1664, 0.0552], ["Ga", 0.3328, 0.4991, 0.0555], ["Ga", 0.5001, 0.8298, 0.0566], ["Ga", 0.5011, 0.3337, 0.0563], ["Ga", 0.6674, 0.6665, 0.0559], ["Ga", 0.8327, 0.9999, 0.0557], ["Ga", 0.6699, 0.1689, 0.0572], ["Ga", 0.835, 0.5008, 0.0561], ["Ga", 0.0005, 0.8327, 0.0556], ["Ga", 0.9992, 0.3319, 0.0547], ["N", 0.0, 0.5, 0.0696], ["N", 0.1667, 0.8333, 0.0696], ["N", 0.0, 0.0, 0.0696], ["N", 0.1667, 0.3333, 0.0696], ["N", 0.3333, 0.6667, 0.0696], ["N", 0.3333, 0.1667, 0.0696], ["N", 0.5, 0.5, 0.0696], ["N", 0.6667, 0.8333, 0.0696], ["N", 0.5, 0.0, 0.0696], ["N", 0.6667, 0.3333, 0.0696], ["N", 0.8333, 0.6667, 0.0696], ["N", 0.8333, 0.1667, 0.0696], ["Ga", 0.0, 0.5, 0.1116], ["Ga", 0.1667, 0.8333, 0.1116], ["Ga", 0.0, 0.0, 0.1116], ["Ga", 0.1667, 0.3333, 0.1116], ["Ga", 0.3333, 0.6667, 0.1116], ["Ga", 0.3333, 0.1667, 0.1116], ["Ga", 0.5, 0.5, 0.1116], ["Ga", 0.6667, 0.8333, 0.1116], ["Ga", 0.5, 0.0, 0.1116], ["Ga", 0.6667, 0.3333, 0.1116], ["Ga", 0.8333, 0.6667, 0.1116], ["Ga", 0.8333, 0.1667, 0.1116], ["N", 0.1667, 0.6667, 0.1254], ["N", 0.3333, 1.0, 0.1254], ["N", 0.1667, 0.1667, 0.1254], ["N", 0.3333, 0.5, 0.1254], ["N", 0.5, 0.8333, 0.1254], ["N", 0.5, 0.3333, 0.1254], ["N", 0.6667, 0.6667, 0.1254], ["N", 0.8333, 1.0, 0.1254], ["N", 0.6667, 0.1667, 0.1254], ["N", 0.8333, 0.5, 0.1254], ["N", 0.0, 0.8333, 0.1254], ["N", 1.0, 0.3333, 0.1254], ["Ga", 0.1667, 0.6667, 0.1674], ["Ga", 0.3333, 1.0, 0.1674], ["Ga", 0.1667, 0.1667, 0.1674], ["Ga", 0.3333, 0.5, 0.1674], ["Ga", 0.5, 0.8333, 0.1674], ["Ga", 0.5, 0.3333, 0.1674], ["Ga", 0.6667, 0.6667, 0.1674], ["Ga", 0.8333, 1.0, 0.1674], ["Ga", 0.6667, 0.1667, 0.1674], ["Ga", 0.8333, 0.5, 0.1674], ["Ga", 0.0, 0.8333, 0.1674], ["Ga", 1.0, 0.3333, 0.1674], ["N", 0.0, 0.5, 0.1812], ["N", 0.1667, 0.8333, 0.1812], ["N", 0.0, 0.0, 0.1812], ["N", 0.1667, 0.3333, 0.1812], ["N", 0.3333, 0.6667, 0.1812], ["N", 0.3333, 0.1667, 0.1812], ["N", 0.5, 0.5, 0.1812], ["N", 0.6667, 0.8333, 0.1812], ["N", 0.5, 0.0, 0.1812], ["N", 0.6667, 0.3333, 0.1812], ["N", 0.8333, 0.6667, 0.1812], ["N", 0.8333, 0.1667, 0.1812], ["Ga", 0.0, 0.5, 0.2232], ["Ga", 0.1667, 0.8333, 0.2232], ["Ga", 0.0, 0.0, 0.2232], ["Ga", 0.1667, 0.3333, 0.2232], ["Ga", 0.3333, 0.6667, 0.2232], ["Ga", 0.3333, 0.1667, 0.2232], ["Ga", 0.5, 0.5, 0.2232], ["Ga", 0.6667, 0.8333, 0.2232], ["Ga", 0.5, 0.0, 0.2232], ["Ga", 0.6667, 0.3333, 0.2232], ["Ga", 0.8333, 0.6667, 0.2232], ["Ga", 0.8333, 0.1667, 0.2232], ["N", 0.1667, 0.6667, 0.237], ["N", 0.3333, 1.0, 0.237], ["N", 0.1667, 0.1667, 0.237], ["N", 0.3333, 0.5, 0.237], ["N", 0.5, 0.8333, 0.237], ["N", 0.5, 0.3333, 0.237], ["N", 0.6667, 0.6667, 0.237], ["N", 0.8333, 1.0, 0.237], ["N", 0.6667, 0.1667, 0.237], ["N", 0.8333, 0.5, 0.237], ["N", 0.0, 0.8333, 0.237], ["N", 1.0, 0.3333, 0.237], ["H", 0.3333, 1.0, 0.2589], ["H", 0.1667, 0.1667, 0.2589], ["H", 0.3333, 0.5, 0.2589], ["H", 0.5, 0.8333, 0.2589], ["H", 0.6667, 0.6667, 0.2589], ["H", 0.6667, 0.1667, 0.2589], ["H", 0.8333, 0.5, 0.2589], ["H", 0.0, 0.8333, 0.2589], ["H", 1.0, 0.3333, 0.2589], ["Ti", 0.8284, 0.969, 0.937], ["Ti", 0.4214, 0.7389, 0.8709], ["O", 0.1986, 0.9717, 0.8245], ["O", 0.2701, 0.3936, 0.7047], ["Ti", 0.6876, 0.6641, 0.9437], ["O", 0.5706, 0.374, 0.6921], ["O", 0.2797, 0.2921, 0.775], ["O", 0.7678, 0.9229, 0.7291], ["Pr", 0.4918, 0.896, 0.9409], ["Pr", 0.2875, 0.9058, 0.6642], ["Ti", 0.1332, 0.652, 0.9362], ["O", 0.4919, 0.1908, 0.7532], ["Ti", 0.0852, 0.183, 0.7705], ["Pr", 0.7567, 0.5968, 0.7735], ["Pr", 0.0338, 0.5117, 0.8015], ["N", 0.9695, 0.7104, 0.8024], ["N", 0.642, 0.024, 0.7863], ["O", 0.8192, 0.1409, 0.8391], ["Ti", 0.9324, 0.8659, 0.6525], ["O", 0.9461, 0.7732, 0.7404], ["O", 0.504, 0.9789, 0.7238], ["O", 0.0171, 0.4837, 0.9576], ["N", 0.4414, 0.5745, 0.8687], ["N", 0.5839, 0.5417, 0.9096], ["Pr", 0.6797, 0.6335, 0.6883], ["O", 0.7684, 0.301, 0.908], ["N", 0.5692, 0.8349, 0.8968], ["N", 0.1097, 0.9506, 0.9007], ["O", 0.3463, 0.1663, 0.6448], ["N", 0.1462, 0.8097, 0.9546], ["Ti", 0.8477, 0.3083, 0.943], ["O", 0.5238, 0.304, 0.8757], ["Pr", 0.7802, 0.9226, 0.8116], ["O", 0.5705, 0.44, 0.8064], ["O", 0.3508, 0.6677, 0.7805], ["O", 0.0067, 0.5565, 0.7488], ["N", 0.9667, 0.9243, 0.6906], ["N", 0.0228, 0.6607, 0.9063], ["O", 0.7387, 0.6586, 0.8543], ["Pr", 0.3925, 0.8729, 0.8092], ["O", 0.5306, 0.7347, 0.6934], ["Ti", 0.9394, 0.9445, 0.731], ["Pr", 0.076, 0.3944, 0.7289], ["Pr", 0.7102, 0.4315, 0.8449], ["N", 0.2596, 0.9352, 0.769], ["N", 0.6579, 0.8157, 0.9575], ["O", 0.3061, 0.2998, 0.8406], ["Ti", 0.6511, 0.6929, 0.8854], ["O", 0.2091, 0.5781, 0.8411], ["O", 0.9703, 0.9762, 0.9603], ["Ti", 0.9983, 0.7994, 0.9253], ["Ti", 0.4093, 0.3863, 0.874], ["O", 0.5931, 0.5737, 0.7346], ["N", 0.9902, 0.9878, 0.7778], ["Pr", 0.1536, 0.1717, 0.6776], ["O", 0.5137, 0.9982, 0.6468], ["O", 0.8474, 0.2557, 0.7056], ["O", 0.9426, 0.9644, 0.8458], ["Pr", 0.6932, 0.986, 0.674], ["Ti", 0.3471, 0.9986, 0.7339], ["Pr", 0.3927, 0.195, 0.8026], ["Pr", 0.533, 0.7662, 0.745], ["O", 0.2091, 0.8221, 0.7104], ["O", 0.7794, 0.3512, 0.7982], ["O", 0.1028, 0.5412, 0.6916], ["O", 0.3201, 0.6771, 0.9596], ["N", 0.2772, 0.2894, 0.9008], ["Ti", 0.0252, 0.677, 0.7201], ["Pr", 0.3379, 0.5023, 0.9295], ["O", 0.1679, 0.3479, 0.6444], ["N", 0.5059, 0.4907, 0.6468], ["N", 0.7962, 0.1173, 0.9556], ["N", 0.0017, 0.744, 0.636], ["O", 0.4921, 0.0606, 0.9102], ["O", 0.6817, 0.3552, 0.64], ["Pr", 0.8893, 0.4057, 0.6677], ["O", 0.2595, 0.6518, 0.9035], ["N", 0.5443, 0.1318, 0.8326], ["O", 0.8314, 0.1781, 0.6442], ["Pr", 0.5664, 0.3145, 0.9289], ["N", 0.7225, 0.3283, 0.9632], ["Ti", 0.0992, 0.5491, 0.874], ["O", 0.0467, 0.035, 0.6364], ["Pr", 0.0613, 0.1805, 0.8666], ["O", 0.876, 0.5843, 0.6965], ["N", 0.8092, 0.7933, 0.9137], ["O", 0.5264, 0.795, 0.8344], ["Pr", 0.428, 0.5565, 0.8142], ["O", 0.3044, 0.1007, 0.7072], ["Pr", 0.6989, 0.0935, 0.8831], ["Ti", 0.0906, 0.8898, 0.7896], ["O", 0.0499, 0.3806, 0.8846], ["O", 0.1848, 0.3241, 0.9593], ["Pr", 0.6955, 0.1758, 0.7462], ["O", 0.5171, 0.5008, 0.9618], ["N", 0.0066, 0.2909, 0.777], ["O", 0.8896, 0.079, 0.9037], ["O", 0.837, 0.6616, 0.9604], ["Pr", 0.9911, 0.7914, 0.8564], ["Pr", 0.1885, 0.1272, 0.9395], ["Pr", 0.4168, 0.3364, 0.7312], ["O", 0.6442, 0.7168, 0.7858], ["Pr", 0.3235, 0.5632, 0.6684], ["O", 0.2968, 0.721, 0.6396], ["Pr", 0.3422, 0.0466, 0.8742], ["Ti", 0.517, 0.3339, 0.6555], ["N", 0.7487, 0.8312, 0.6443], ["Ti", 0.7043, 0.1674, 0.8134], ["O", 0.3858, 0.1666, 0.9623], ["O", 0.061, 0.1496, 0.73], ["O", 0.9529, 0.5356, 0.8502], ["O", 0.3379, 0.8498, 0.8596]]}, "structure_after_r2scan": {"lattice_angstrom": [[9.567, 5.524, 0.0], [-9.567, 5.524, 0.0], [0.0, 0.0, 46.541]], "sites_fractional": [["Ga", 0.0038, 0.5027, 0.5947], ["Ga", 0.1395, 0.8188, 0.6042], ["Ga", 0.0078, 0.0117, 0.5992], ["Ga", 0.1736, 0.3388, 0.6049], ["Ga", 0.3352, 0.6832, 0.6029], ["Ga", 0.3312, 0.1616, 0.6044], ["Ga", 0.5047, 0.5044, 0.6059], ["Ga", 0.6832, 0.8314, 0.6054], ["Ga", 0.5093, 0.0005, 0.6069], ["Ga", 0.6683, 0.3349, 0.6004], ["Ga", 0.853, 0.6787, 0.6039], ["Ga", 0.8352, 0.1694, 0.6065], ["N", 0.166, 0.6713, 0.5871], ["N", 0.3288, 0.9894, 0.5932], ["N", 0.1771, 0.1776, 0.5885], ["N", 0.3384, 0.5115, 0.5912], ["N", 0.5136, 0.838, 0.5908], ["N", 0.4974, 0.3318, 0.5898], ["N", 0.6747, 0.6627, 0.59], ["N", 0.8368, 0.0074, 0.5895], ["N", 0.6686, 0.1671, 0.5899], ["N", 0.8364, 0.5034, 0.5883], ["N", 0.0004, 0.8454, 0.5849], ["N", 0.003, 0.3338, 0.5899], ["Ga", 0.1687, 0.6694, 0.5457], ["Ga", 0.3326, 0.998, 0.5491], ["Ga", 0.1689, 0.1685, 0.5469], ["Ga", 0.3346, 0.5018, 0.5485], ["Ga", 0.5033, 0.8348, 0.5484], ["Ga", 0.4984, 0.3333, 0.5477], ["Ga", 0.6675, 0.6661, 0.5481], ["Ga", 0.8327, 0.0004, 0.5476], ["Ga", 0.6667, 0.1653, 0.5479], ["Ga", 0.832, 0.5011, 0.546], ["Ga", 0.9999, 0.8344, 0.5451], ["Ga", 0.0, 0.3304, 0.547], ["N", 0.0, 0.5, 0.5333], ["N", 0.1667, 0.8333, 0.5333], ["N", 0.0, 0.0, 0.5333], ["N", 0.1667, 0.3333, 0.5333], ["N", 0.3333, 0.6667, 0.5333], ["N", 0.3333, 0.1667, 0.5333], ["N", 0.5, 0.5, 0.5333], ["N", 0.6667, 0.8333, 0.5333], ["N", 0.5, 0.0, 0.5333], ["N", 0.6667, 0.3333, 0.5333], ["N", 0.8333, 0.6667, 0.5333], ["N", 0.8333, 0.1667, 0.5333], ["Ga", 0.0, 0.5, 0.4912], ["Ga", 0.1667, 0.8333, 0.4912], ["Ga", 0.0, 0.0, 0.4912], ["Ga", 0.1667, 0.3333, 0.4912], ["Ga", 0.3333, 0.6667, 0.4912], ["Ga", 0.3333, 0.1667, 0.4912], ["Ga", 0.5, 0.5, 0.4912], ["Ga", 0.6667, 0.8333, 0.4912], ["Ga", 0.5, 0.0, 0.4912], ["Ga", 0.6667, 0.3333, 0.4912], ["Ga", 0.8333, 0.6667, 0.4912], ["Ga", 0.8333, 0.1667, 0.4912], ["N", 0.1667, 0.6667, 0.4775], ["N", 0.3333, 1.0, 0.4775], ["N", 0.1667, 0.1667, 0.4775], ["N", 0.3333, 0.5, 0.4775], ["N", 0.5, 0.8333, 0.4775], ["N", 0.5, 0.3333, 0.4775], ["N", 0.6667, 0.6667, 0.4775], ["N", 0.8333, 1.0, 0.4775], ["N", 0.6667, 0.1667, 0.4775], ["N", 0.8333, 0.5, 0.4775], ["N", 0.0, 0.8333, 0.4775], ["N", 1.0, 0.3333, 0.4775], ["Ga", 0.1667, 0.6667, 0.4354], ["Ga", 0.3333, 1.0, 0.4354], ["Ga", 0.1667, 0.1667, 0.4354], ["Ga", 0.3333, 0.5, 0.4354], ["Ga", 0.5, 0.8333, 0.4354], ["Ga", 0.5, 0.3333, 0.4354], ["Ga", 0.6667, 0.6667, 0.4354], ["Ga", 0.8333, 1.0, 0.4354], ["Ga", 0.6667, 0.1667, 0.4354], ["Ga", 0.8333, 0.5, 0.4354], ["Ga", 0.0, 0.8333, 0.4354], ["Ga", 1.0, 0.3333, 0.4354], ["N", 0.0, 0.5, 0.4217], ["N", 0.1667, 0.8333, 0.4217], ["N", 0.0, 0.0, 0.4217], ["N", 0.1667, 0.3333, 0.4217], ["N", 0.3333, 0.6667, 0.4217], ["N", 0.3333, 0.1667, 0.4217], ["N", 0.5, 0.5, 0.4217], ["N", 0.6667, 0.8333, 0.4217], ["N", 0.5, 0.0, 0.4217], ["N", 0.6667, 0.3333, 0.4217], ["N", 0.8333, 0.6667, 0.4217], ["N", 0.8333, 0.1667, 0.4217], ["Ga", 0.0, 0.5, 0.3796], ["Ga", 0.1667, 0.8333, 0.3796], ["Ga", 0.0, 0.0, 0.3796], ["Ga", 0.1667, 0.3333, 0.3796], ["Ga", 0.3333, 0.6667, 0.3796], ["Ga", 0.3333, 0.1667, 0.3796], ["Ga", 0.5, 0.5, 0.3796], ["Ga", 0.6667, 0.8333, 0.3796], ["Ga", 0.5, 0.0, 0.3796], ["Ga", 0.6667, 0.3333, 0.3796], ["Ga", 0.8333, 0.6667, 0.3796], ["Ga", 0.8333, 0.1667, 0.3796], ["N", 0.1667, 0.6667, 0.3659], ["N", 0.3333, 1.0, 0.3659], ["N", 0.1667, 0.1667, 0.3659], ["N", 0.3333, 0.5, 0.3659], ["N", 0.5, 0.8333, 0.3659], ["N", 0.5, 0.3333, 0.3659], ["N", 0.6667, 0.6667, 0.3659], ["N", 0.8333, 1.0, 0.3659], ["N", 0.6667, 0.1667, 0.3659], ["N", 0.8333, 0.5, 0.3659], ["N", 0.0, 0.8333, 0.3659], ["N", 1.0, 0.3333, 0.3659], ["H", 0.3333, 1.0, 0.344], ["H", 0.1667, 0.1667, 0.344], ["H", 0.3333, 0.5, 0.344], ["H", 0.5, 0.8333, 0.344], ["H", 0.6667, 0.6667, 0.344], ["H", 0.6667, 0.1667, 0.344], ["H", 0.8333, 0.5, 0.344], ["H", 0.0, 0.8333, 0.344], ["H", 1.0, 0.3333, 0.344], ["Ga", 0.9957, 0.4925, 0.9989], ["Ga", 0.1578, 0.8245, 0.9962], ["Ga", 0.9902, 0.992, 0.0002], ["Ga", 0.1642, 0.3298, 0.9983], ["Ga", 0.3237, 0.6595, 0.9997], ["Ga", 0.3404, 0.1673, 0.9999], ["Ga", 0.4982, 0.4972, 0.0006], ["Ga", 0.6629, 0.8289, 0.9977], ["Ga", 0.4978, 0.999, 0.0089], ["Ga", 0.6694, 0.3327, 0.9999], ["Ga", 0.832, 0.6631, 0.0002], ["Ga", 0.8266, 0.1573, 0.9973], ["N", 0.1598, 0.662, 0.0133], ["N", 0.326, 0.9921, 0.0133], ["N", 0.165, 0.1603, 0.0121], ["N", 0.3299, 0.4972, 0.0136], ["N", 0.4949, 0.8281, 0.013], ["N", 0.5029, 0.3328, 0.0144], ["N", 0.6656, 0.6659, 0.0139], ["N", 0.827, 0.9943, 0.0138], ["N", 0.6662, 0.1638, 0.0149], ["N", 0.8353, 0.4996, 0.0141], ["N", 0.9987, 0.8309, 0.0133], ["N", 0.995, 0.3257, 0.0126], ["Ga", 0.165, 0.6661, 0.0551], ["Ga", 0.3293, 0.9985, 0.0561], ["Ga", 0.166, 0.1661, 0.0548], ["Ga", 0.3326, 0.4991, 0.0554], ["Ga", 0.4998, 0.8302, 0.0562], ["Ga", 0.501, 0.3339, 0.0558], ["Ga", 0.667, 0.6668, 0.0554], ["Ga", 0.8324, 0.9996, 0.0553], ["Ga", 0.6695, 0.1689, 0.0567], ["Ga", 0.8345, 0.5007, 0.0556], ["Ga", 1.0, 0.833, 0.0552], ["Ga", 0.9995, 0.3325, 0.0547], ["N", 0.0, 0.5, 0.0696], ["N", 0.1667, 0.8333, 0.0696], ["N", 0.0, 0.0, 0.0696], ["N", 0.1667, 0.3333, 0.0696], ["N", 0.3333, 0.6667, 0.0696], ["N", 0.3333, 0.1667, 0.0696], ["N", 0.5, 0.5, 0.0696], ["N", 0.6667, 0.8333, 0.0696], ["N", 0.5, 0.0, 0.0696], ["N", 0.6667, 0.3333, 0.0696], ["N", 0.8333, 0.6667, 0.0696], ["N", 0.8333, 0.1667, 0.0696], ["Ga", 0.0, 0.5, 0.1116], ["Ga", 0.1667, 0.8333, 0.1116], ["Ga", 0.0, 0.0, 0.1116], ["Ga", 0.1667, 0.3333, 0.1116], ["Ga", 0.3333, 0.6667, 0.1116], ["Ga", 0.3333, 0.1667, 0.1116], ["Ga", 0.5, 0.5, 0.1116], ["Ga", 0.6667, 0.8333, 0.1116], ["Ga", 0.5, 0.0, 0.1116], ["Ga", 0.6667, 0.3333, 0.1116], ["Ga", 0.8333, 0.6667, 0.1116], ["Ga", 0.8333, 0.1667, 0.1116], ["N", 0.1667, 0.6667, 0.1254], ["N", 0.3333, 1.0, 0.1254], ["N", 0.1667, 0.1667, 0.1254], ["N", 0.3333, 0.5, 0.1254], ["N", 0.5, 0.8333, 0.1254], ["N", 0.5, 0.3333, 0.1254], ["N", 0.6667, 0.6667, 0.1254], ["N", 0.8333, 1.0, 0.1254], ["N", 0.6667, 0.1667, 0.1254], ["N", 0.8333, 0.5, 0.1254], ["N", 0.0, 0.8333, 0.1254], ["N", 1.0, 0.3333, 0.1254], ["Ga", 0.1667, 0.6667, 0.1674], ["Ga", 0.3333, 1.0, 0.1674], ["Ga", 0.1667, 0.1667, 0.1674], ["Ga", 0.3333, 0.5, 0.1674], ["Ga", 0.5, 0.8333, 0.1674], ["Ga", 0.5, 0.3333, 0.1674], ["Ga", 0.6667, 0.6667, 0.1674], ["Ga", 0.8333, 1.0, 0.1674], ["Ga", 0.6667, 0.1667, 0.1674], ["Ga", 0.8333, 0.5, 0.1674], ["Ga", 0.0, 0.8333, 0.1674], ["Ga", 1.0, 0.3333, 0.1674], ["N", 0.0, 0.5, 0.1812], ["N", 0.1667, 0.8333, 0.1812], ["N", 0.0, 0.0, 0.1812], ["N", 0.1667, 0.3333, 0.1812], ["N", 0.3333, 0.6667, 0.1812], ["N", 0.3333, 0.1667, 0.1812], ["N", 0.5, 0.5, 0.1812], ["N", 0.6667, 0.8333, 0.1812], ["N", 0.5, 0.0, 0.1812], ["N", 0.6667, 0.3333, 0.1812], ["N", 0.8333, 0.6667, 0.1812], ["N", 0.8333, 0.1667, 0.1812], ["Ga", 0.0, 0.5, 0.2232], ["Ga", 0.1667, 0.8333, 0.2232], ["Ga", 0.0, 0.0, 0.2232], ["Ga", 0.1667, 0.3333, 0.2232], ["Ga", 0.3333, 0.6667, 0.2232], ["Ga", 0.3333, 0.1667, 0.2232], ["Ga", 0.5, 0.5, 0.2232], ["Ga", 0.6667, 0.8333, 0.2232], ["Ga", 0.5, 0.0, 0.2232], ["Ga", 0.6667, 0.3333, 0.2232], ["Ga", 0.8333, 0.6667, 0.2232], ["Ga", 0.8333, 0.1667, 0.2232], ["N", 0.1667, 0.6667, 0.237], ["N", 0.3333, 1.0, 0.237], ["N", 0.1667, 0.1667, 0.237], ["N", 0.3333, 0.5, 0.237], ["N", 0.5, 0.8333, 0.237], ["N", 0.5, 0.3333, 0.237], ["N", 0.6667, 0.6667, 0.237], ["N", 0.8333, 1.0, 0.237], ["N", 0.6667, 0.1667, 0.237], ["N", 0.8333, 0.5, 0.237], ["N", 0.0, 0.8333, 0.237], ["N", 1.0, 0.3333, 0.237], ["H", 0.3333, 1.0, 0.2589], ["H", 0.1667, 0.1667, 0.2589], ["H", 0.3333, 0.5, 0.2589], ["H", 0.5, 0.8333, 0.2589], ["H", 0.6667, 0.6667, 0.2589], ["H", 0.6667, 0.1667, 0.2589], ["H", 0.8333, 0.5, 0.2589], ["H", 0.0, 0.8333, 0.2589], ["H", 1.0, 0.3333, 0.2589], ["Ti", 0.8152, 0.9794, 0.9371], ["Ti", 0.4076, 0.7342, 0.8681], ["O", 0.1955, 0.9784, 0.8268], ["O", 0.26, 0.3944, 0.7066], ["Ti", 0.6793, 0.6679, 0.9426], ["O", 0.5661, 0.3695, 0.6926], ["O", 0.2787, 0.2995, 0.775], ["O", 0.7435, 0.9577, 0.7304], ["Pr", 0.4595, 0.8718, 0.9353], ["Pr", 0.3097, 0.9098, 0.6668], ["Ti", 0.1228, 0.6479, 0.9371], ["O", 0.4744, 0.1835, 0.7534], ["Ti", 0.0824, 0.2009, 0.7717], ["Pr", 0.745, 0.5929, 0.7751], ["Pr", 0.0323, 0.5353, 0.8021], ["N", 0.956, 0.724, 0.8036], ["N", 0.6322, 0.0273, 0.7863], ["O", 0.8114, 0.145, 0.8387], ["Ti", 0.9268, 0.8592, 0.6552], ["O", 0.9064, 0.7815, 0.7403], ["O", 0.4644, 0.966, 0.7201], ["O", 0.0031, 0.4789, 0.958], ["N", 0.4226, 0.5654, 0.8671], ["N", 0.5659, 0.5388, 0.9101], ["Pr", 0.6639, 0.6242, 0.6881], ["O", 0.7471, 0.2911, 0.9057], ["N", 0.5569, 0.8262, 0.8949], ["N", 0.0969, 0.9473, 0.9011], ["O", 0.3471, 0.1583, 0.6455], ["N", 0.1381, 0.8061, 0.9552], ["Ti", 0.834, 0.3092, 0.9407], ["O", 0.4993, 0.2988, 0.8743], ["Pr", 0.7633, 0.9213, 0.8113], ["O", 0.556, 0.4385, 0.8071], ["O", 0.3386, 0.6738, 0.7797], ["O", 0.9894, 0.5726, 0.7483], ["N", 0.9309, 0.9367, 0.6922], ["N", 0.0124, 0.6564, 0.907], ["O", 0.7202, 0.6519, 0.854], ["Pr", 0.393, 0.8839, 0.8089], ["O", 0.5252, 0.7354, 0.6927], ["Ti", 0.9119, 0.9628, 0.7332], ["Pr", 0.0628, 0.4077, 0.7296], ["Pr", 0.6963, 0.4262, 0.845], ["N", 0.2385, 0.9387, 0.7705], ["N", 0.6485, 0.822, 0.9566], ["O", 0.277, 0.2892, 0.839], ["Ti", 0.6343, 0.6872, 0.8851], ["O", 0.2075, 0.6085, 0.8425], ["O", 0.9601, 0.9756, 0.9594], ["Ti", 0.9878, 0.7987, 0.9258], ["Ti", 0.3817, 0.3763, 0.8714], ["O", 0.5819, 0.5729, 0.7351], ["N", 0.9758, 0.0012, 0.778], ["Pr", 0.1385, 0.1705, 0.6799], ["O", 0.528, 0.9991, 0.6469], ["O", 0.8408, 0.2731, 0.7089], ["O", 0.932, 0.9666, 0.8445], ["Pr", 0.7035, 0.974, 0.6751], ["Ti", 0.3208, 0.0008, 0.7348], ["Pr", 0.3839, 0.1971, 0.8028], ["Pr", 0.5212, 0.7556, 0.7449], ["O", 0.1803, 0.8313, 0.7107], ["O", 0.7818, 0.3741, 0.7996], ["O", 0.1013, 0.5276, 0.6866], ["O", 0.3044, 0.6643, 0.9602], ["N", 0.2536, 0.2825, 0.8996], ["Ti", 1.0, 0.7013, 0.7222], ["Pr", 0.3288, 0.4993, 0.9277], ["O", 0.1757, 0.3407, 0.6439], ["N", 0.5032, 0.4883, 0.647], ["N", 0.8102, 0.1338, 0.9567], ["N", 0.9958, 0.7376, 0.6364], ["O", 0.4692, 0.0618, 0.9109], ["O", 0.6759, 0.3528, 0.6399], ["Pr", 0.8777, 0.4075, 0.6696], ["O", 0.2585, 0.6656, 0.905], ["N", 0.5536, 0.1499, 0.8324], ["O", 0.8404, 0.1833, 0.6458], ["Pr", 0.5501, 0.3096, 0.927], ["N", 0.7102, 0.3292, 0.9616], ["Ti", 0.0865, 0.5602, 0.8753], ["O", 0.0483, 0.0241, 0.6383], ["Pr", 0.0333, 0.1797, 0.8668], ["O", 0.8727, 0.6067, 0.6941], ["N", 0.7989, 0.7859, 0.912], ["O", 0.5183, 0.7913, 0.8329], ["Pr", 0.4161, 0.5561, 0.8125], ["O", 0.2824, 0.1096, 0.7086], ["Pr", 0.6575, 0.0798, 0.879], ["Ti", 0.0782, 0.9051, 0.7932], ["O", 0.047, 0.3945, 0.8861], ["O", 0.1798, 0.3271, 0.9595], ["Pr", 0.6626, 0.1439, 0.7422], ["O", 0.5085, 0.5048, 0.9615], ["N", 0.0212, 0.321, 0.7799], ["O", 0.8562, 0.0726, 0.9023], ["O", 0.8286, 0.6676, 0.9605], ["Pr", 0.9638, 0.7878, 0.8582], ["Pr", 0.1747, 0.13, 0.9388], ["Pr", 0.4082, 0.3388, 0.732], ["O", 0.6311, 0.7152, 0.7852], ["Pr", 0.3117, 0.5528, 0.6684], ["O", 0.3011, 0.7242, 0.6399], ["Pr", 0.3179, 0.0489, 0.8743], ["Ti", 0.5124, 0.33, 0.6561], ["N", 0.7497, 0.8256, 0.6435], ["Ti", 0.7081, 0.1825, 0.8117], ["O", 0.3721, 0.1708, 0.9613], ["O", 0.0409, 0.163, 0.7311], ["O", 0.9422, 0.5425, 0.851], ["O", 0.3657, 0.8797, 0.8601]]}, "definitions": "The barrier for holes is the channel's valence edge less the insulator's, and that for electrons is the insulator's conduction edge less the channel's. By our own rule, the glass's valence edge passes over one filled level for every 20 anions, which in oxides usually puts it 0.2 to 0.7 eV under the highest, and with nitrogen can put it further. Its conduction edge passes over up to as many empty levels that are spread over fewer than ten atoms.", "run_times": ["r²SCAN and HSE06 on the channel's crystal in our DFT code (4 atoms): 11 s on 16 vCPUs (Intel Xeon).", "melt, quench and vibrations of the glass with PET-MAD, 6 runs (99 atoms): 926 to 1,402 s each on 4 vCPUs (AMD EPYC, Intel Xeon).", "r²SCAN relaxation of the glass in our DFT code, 6 runs (99 atoms): 269 to 1,143 s each on 16 vCPUs (Intel Xeon).", "levels of the glass in our DFT code, once with HSE06 and twice with dielectric-dependent PBE0, 6 runs (99 atoms): 393 to 760 s each on 16 vCPUs (Intel Xeon).", "melt and quench of the insulator on the channel with PET-MAD, 10 runs (280 atoms): 1,104 to 1,609 s each on 16 vCPUs (AMD EPYC).", "r²SCAN relaxation of the stack in our DFT code, 10 runs (370 atoms): 671 to 1,800 s each on 16 vCPUs (Intel Xeon)."]}